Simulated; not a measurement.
{"formula": "Ti2RuB2", "space_group": "P4/mbm", "property": "Bader charges", "method": {"name": "r²SCAN, with Bader's analysis of the density", "program": "our DFT code", "known_error": "In our tests on over 100 crystals, our DFT code's and VASP's mean charges of an element differed by 0.01 e in the median, and by about 0.3 e at most, in perchlorates, where our DFT code's match a calculation with all the electrons."}, "notes": ["A Bader charge is not an oxidation state: in a salt it's usually smaller, and in an alloy it also counts how the atoms share the space.", "Our own script averages the atoms' charges, and gives any maximum of the density on a bond between two like atoms of a non-metal or metalloid to those atoms.", "Electrons between the atoms, as in an electride, count as an atom's unless the density has a maximum there."], "values": {"mean_charges_e": {"Ti": 1.53, "Ru": -0.78, "B": -1.15}, "mean_basin_volumes_Å3": {"Ti": 8.5, "Ru": 16.7, "B": 10.4}}, "structure": {"cell": {"a": 5.848, "c": 3.182}, "sites": [["Ti", "4g", 0.1777, 0.6777, 0], ["Ru", "2b", 0, 0, 0.5], ["B", "4h", 0.3908, 0.8908, 0.5]], "relaxed_in": "r²SCAN", "starting_structure": "a calculated one from the Alexandria database"}, "ground_state": {"method": "r²SCAN", "program": "our DFT code", "energy_above_hull_meV_per_atom": 48, "magnetic_order": "none"}, "run_times": {"this_property": ["Our DFT code, r²SCAN single point with Bader charges (10 atoms, 784 k-points): 13 s on 4 vCPUs (AMD EPYC)."]}}